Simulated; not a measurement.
{"formula": "PdBrCl", "space_group": "P2_1/c", "property": "relaxed structure and formation energy", "method": {"name": "r²SCAN+rVV10", "program": "dft", "known_error": "On layered crystals in our tests, it missed measured formation enthalpies by 0.08 eV per atom and volumes by 1.9% on average. Its competing phases and elements may have used any of our builds. Put on one zero, their energies agreed within 0.13 meV per atom in nine of ten, but about one magnetic run in fifty ended in another state."}, "notes": ["The hull is built from a list of measured and predicted phases of these elements, in the same method. Most of those were relaxed by a learned potential and then loosely by DFT, which in a few left the potential's cell as it was.", "In our tests the cohesive energies of 22 transition metals missed by 0.4 eV per atom on average, and a compound carries its elements' errors in proportion.", "The formation energy is relative to fcc Pd (ferromagnetic in r²SCAN+rVV10, unlike the real metal; the moments lower that metal by about 10 meV per Pd atom), solid Br₂ and Cl₂ molecules.", "Our list of phases has no other structure of this formula, so none was compared.", "In our tests on compounds of Rh, Ir, Pd, Pt or Au with oxygen or a halogen, the gap in r²SCAN+rVV10 was typically 30 to 50% narrower than HSE06's, which may itself be too wide."], "caution": "Some of these results are doubtful; see the notes after them.", "structure": {"cell": {"a": 5.945, "b": 7.991, "c": 6.322, "beta": 103.33}, "sites": [["Pd", "4e", 0.248, 0.1304, -0.0008], ["Br", "4e", 0.0143, 0.5779, 0.2617], ["Cl", "4e", 0.4679, 0.178, 0.7426]], "relaxed_in": "r²SCAN+rVV10", "before_relaxation": {"source": "a calculated one, made by putting other elements into a structure from the Materials Project or the Crystallography Open Database and relaxing it with the learned potential PET-OMat", "space_group": "P2_1/c", "cell": {"a": 6.428, "b": 8.608, "c": 6.576, "beta": 102.28}, "sites": [["Pd", "4e", 0.2166, 0.1369, 0.0057], ["Br", "4e", 0.0098, 0.5497, 0.2602], ["Cl", "4e", 0.4201, 0.2048, 0.763]]}}, "values": {"formation_energy_eV_per_atom": -0.543, "energy_above_hull_meV_per_atom": 13, "cohesive_energy_eV_per_atom": 2.96, "band_gap_eV": 1.16, "gap_is_direct": false, "least_direct_gap_eV": 1.22, "density_g_per_cm3": 5.04, "volume_Å3_per_atom": 24.35, "magnetic_order": "none", "dimensions_of_bonding": 2, "is_polar": false, "nearest_neighbours_Å": {"Pd–Cl": 2.34, "Pd–Br": 2.44}, "neighbours": {"Pd": "3 Cl (2 at 2.34 and 1 at 3.21 Å) and 3 Br (1 at 2.44, 1 at 2.45 and 1 at 3.07 Å) [PdCl₂Br₂ square, angles 85 to 93°]", "Br": "3 Pd (1 at 2.44, 1 at 2.45 and 1 at 3.07 Å, the nearest two 95° apart)", "Cl": "3 Pd (2 at 2.34 and 1 at 3.21 Å, the nearest two 104° apart)"}, "shortest_distances_of_other_pairs_Å": {"Pd–Pd": 3.61}, "lowest_mixture_of_other_formulas": [{"formula": "PdBr2", "space_group": "P2_1/c", "share_of_atoms": 0.5, "formation_energy_eV_per_atom": -0.4, "structure_is_by_analogy": true}, {"formula": "PdCl2", "space_group": "P2_1/c", "share_of_atoms": 0.5, "formation_energy_eV_per_atom": -0.712, "structure_is_from": "the Materials Project"}], "energy_above_that_mixture_meV_per_atom": 13}, "notes_on_the_results": {"notes": ["DFT reaches this structure both by itself and after a learned potential has taken the relaxation's first steps. No distortion of lower symmetry was looked for, except any that an order of spins or orbitals brings, so the crystal may be unstable against one.", "The crystal's relaxation moved far from the starting structure.", "Through its 3 Br and 3 Cl, Pd shares edges with 4 Pd, and corners with 4 Pd (Pd–Br/Cl–Pd 169 to 173°).", "The strongest bonds, judged by their lengths, form layers, and the shortest contact between those is Pd–Cl at 3.21 Å.", "No moments survive from a start with parallel spins.", "The band gap is indirect, from a point near k = (0.04, 0.25, 0.04) to the zone-boundary point k = (0.5, 0, 0). The least direct gap lies at a point near k = (0.24, 0, 0.13). Here k is in the reciprocal axes of the conventional cell."]}, "run_times": {"relaxation_and_ground_state": ["The learned potential PET-MAD, first guess at the structure, which DFT may not use (12 atoms): 13 s on 4 vCPUs (AMD EPYC).", "r²SCAN+rVV10 single point, 2 runs (12 atoms, 36 k-points, spin-polarised): 12 s each on 4 vCPUs (AMD EPYC).", "r²SCAN+rVV10 relaxation, 5 runs (12 atoms): from 3 s (36 k-points, 2 steps) to 10 s (24 k-points, 7 steps) on 16 vCPUs, summing to 33 s.", "r²SCAN+rVV10 relaxation (12 atoms, 16 k-points, 7 steps): 12 s on 4 vCPUs (AMD EPYC).", "r²SCAN+rVV10 single point with band energies, 3 runs (12 atoms, 36 k-points): from 5 s (bands at 55 k-points) to 9 s (bands at 86 k-points) on 16 vCPUs, summing to 22 s.", "r²SCAN+rVV10 single point with band energies, 3 runs (12 atoms, 36 k-points): from 9 s (bands at 25 k-points) to 15 s (bands at 30 k-points) on 4 vCPUs, summing to 37 s.", "Together these used 20 vCPU-minutes."]}}